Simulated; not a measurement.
{"step": "SiCl3N(CH3)2* → N(CH3)2* + SiCl3*", "face": "CsCl-type RuSi(110)", "about": "Part of a network of reactions for the thermal atomic layer deposition of RuSi on itself. The slab was cut from the crystal at rev-vdW-DF2's lattice (a = 2.931 Å), and is 6.3 Å thick, with its lowest 50% of atoms held and Ru and Si outermost. In rev-vdW-DF2 it had the lowest surface energy of 8 endings of 5 low-index faces that aren't polar, each in its smallest cell, at chemical potentials midway between those of the film's equilibria with its two neighbouring solids. In rev-vdW-DF2's tests of this slab with Cl, CO and an adatom, a finer k-mesh than the energies' moved an energy of adsorption by up to 0.03 eV (1.5%), a wider cell (where the site was the same) by 0.02 eV (1.1%), and more held layers by 0.04 eV (2.2%), where the percentages are of those energies' mean size. The film is taken to be this form of the crystal, though it may grow in another, or be amorphous.", "method": "Plane-wave PAW DFT in our DFT code. rev-vdW-DF2 made the structures and vibrations, from starts that learned potentials proposed, and r²SCAN+rVV10, optB88-vdW and RPBE are single points on those structures. optB88-vdW is close kin to rev-vdW-DF2, so their agreement shows little, and RPBE has no dispersion, so it binds large fragments too weakly. A star marks what is adsorbed. Each fragment is alone in its cell on a clean face, where a film that grows is crowded and rough. Energies are electronic, with no zero-point energy unless they say so. The slab is Ru32Si32, with its lowest 32 atoms held, in a cell of 0.97 nm² by 25 Å, with a dipole correction. Its k-mesh is 2×2 shifted for structures and 3×3 for energies, which are extrapolated from a Gaussian smearing of 0.2 eV. Each energy had a search for lower electronic states. rev-vdW-DF2's also tested for a magnet, and the other methods have spin only where it found one. Wavenumbers are with the slab held still, so by the reduced mass the stretch of a bond to one of its atoms is too low, by up to about half where that atom is much the lighter. Reactants and products are each at their lowest found, and apart, from runs that aren't among those timed here. For a metal complex that any cycle doses, a whole silane, H2, O2, O3 and N2O, that is only among the forms in which it lands from the gas. Free molecules and solids were relaxed in rev-vdW-DF2 too, in cells and meshes of their own, and each method has one cutoff for them and the slab. Atoms count as bonded within 1.22 times the sum of their covalent radii plus 0.1 Å, and hollows of different stacking aren't told apart.", "search": "The learned potential PET-MAD began 18 scans and 40 guesses with the bonds half made, and refined the lowest, which it also tried at 24 other places. Another learned potential climbed from 32 copies of the lowest tops. DFT tried 2 of the lowest paths, and a lower one may exist. Moves between sites and conformers are taken to be faster than the step. One calculator jumped between all these structures, which is the likely cause of any warning on its trajectory's energy.", "known_errors": ["Against 15 barriers of small molecules on Ru, Rh, Ir and NiAl, derived from measurements (three are those of functionals that match molecular beams, one of them RPBE), the mean absolute error was 0.41 eV (46% of the mean size) in rev-vdW-DF2, 0.50 (55%) in r²SCAN+rVV10, 0.35 (39%) in optB88-vdW and 0.16 (18%) in RPBE. On average rev-vdW-DF2 put the 7 from the gas 0.56 eV (77%) too low, the 5 splittings on the surface 0.29 eV (31%) too low and the 3 recombinations 0.28 eV (22%) too high. In rev-vdW-DF2, 29 differences between them of over 0.2 eV (0.87 on average) were 58% off, and 86% had the right sign. So rev-vdW-DF2 missed our pass mark (0.2 eV and 25%, with differences under 50% off and 85% right in sign). RPBE met it. Trends between faces are barely tested. No measured case had a halogen, a precursor or a large ligand, or was on Mo or a silicide.", "A random 162 steps were searched again on PET-MAD alone, about three times as hard and from another seed. In rev-vdW-DF2 its top was over 0.1 eV lower (about 14% of a typical barrier) in 24, and that much higher in 11. Only 10 of the lower ones were converged saddles that lead to the products, and those were at most 0.5 eV lower.", "As a test of the program alone, VASP made r²SCAN+rVV10 single points on the same structures for 1099 steps of smaller fragments without spin. Its barriers differed from our DFT code's by a mean 0.004 eV (0.6% of their mean size), and by at most 0.03."], "outcome": "On the lowest proposed path DFT couldn't converge this step's saddle, so the barrier is only an estimate, which may be too high or too low. The top is no stationary point: DFT relaxed it with its reacting coordinates held where PET-MAD's path was highest, and with springs on any other bond within the adsorbate that was about to part. Its distances from the slab were held too, as a first relaxation slid away from that point or was otherwise unsound. ", "reaction_energy_eV": {"rev-vdW-DF2": -0.57, "r²SCAN+rVV10": -0.45, "optB88-vdW": -0.52, "RPBE": -0.39, "range": "0.18 eV, 37% of their mean size (0.12 eV without RPBE)", "signs": "agree"}, "in_rev-vdW-DF2": {"apart": {"SiCl3N(CH3)2*": "Cl to 1 Ru (×2)", "N(CH3)2*": "N to 1 Ru and 1 Si", "SiCl3*": "Cl to 1 Ru; Si to 1 Ru"}, "at_the_top": {"bonds_to_the_slab_Å": {"N5–Ru(s)": [2.29], "Si10–Ru(s)": [2.32], "Si10–Si(s)": [2.89], "Cl11–Ru(s)": [2.56], "Cl12–Ru(s)": [2.71]}, "own_bonds_Å": {"C1–N5": 1.48, "N5–C6": 1.47, "N5–Si10": 2.36, "Si10–Cl11": 2.35, "Si10–Cl12": 2.18, "Si10–Cl13": 2.08}, "bader_charge_e": -0.49, "bader_charges_e": {"C1": 0.29, "N5": -1.1, "C6": 0.3, "Si10": 1.92, "Cl11": -0.6, "Cl12": -0.67, "Cl13": -0.71}, "work_function_eV": {"clean": 5.14, "with_it": 4.76}, "d_band_centre_of_the_bonded_atoms_when_clean_eV": -1.33, "largest_move_of_a_slab_atom_Å": 0.37, "wavenumbers_cm-1": "299i 40 71 82 89 126 145 162 175 196 211 217 247 262 277 290 323 349 392 470 537 875 1004 1065 1090 1108 1177 1374 1388 1398 1411 1428 1450 2848 2869 2918 2929 2977 3004", "structure_Å": "C1 0.00 0.00 2.66; H2 1.09 -0.11 2.54; H3 -0.21 0.03 3.74; H4 -0.30 0.97 2.23; N5 -0.72 -1.11 2.02; C6 -0.42 -2.35 2.75; H7 -0.59 -2.19 3.83; H8 0.64 -2.65 2.60; H9 -1.05 -3.19 2.43; Si10 -3.04 -0.72 2.27; Cl11 -4.96 0.62 2.31; Cl12 -3.78 -2.75 2.60; Cl13 -2.68 -0.13 4.23; Ru(s) -2.05 -0.83 0.17; Si(s) -4.54 -1.01 -0.18; Ru(s) -5.37 1.40 -0.09; Ru(s) -3.59 -3.37 -0.03"}}, "notes": ["SiCl3N(CH3)2* is taken as it lands from the gas, with no full bond from its Si to the slab. A form with one may be much lower, and may be the one in which it lands on another face.", "In RPBE the reactant lies above the free molecule at this structure, so that method's rates here mean little."], "run_times": ["a search for a fragment's poses with the learned potential PET-MAD (77 atoms): 741 s on 16 vCPUs (Intel Xeon).", "a search for a step's saddles with the learned potential PET-MAD (77 atoms): 1,211 s on 16 vCPUs (Intel Xeon).", "rev-vdW-DF2 search for a saddle and its ends in our DFT code, with the learned potential PET-MAD choosing the steps (77 atoms): 2,933 s on 16 vCPUs (AMD EPYC).", "rev-vdW-DF2 relaxation of a slab in our DFT code (64 atoms): 22 s on 16 vCPUs (AMD EPYC).", "rev-vdW-DF2 single point on a slab in our DFT code, with a search for lower electronic states, 3 runs (64 to 77 atoms): 13 to 266 s each on 16 vCPUs (AMD EPYC).", "r²SCAN+rVV10 single point on a slab in our DFT code, with a search for lower electronic states, 2 runs (64 to 77 atoms): 79 to 275 s each on 16 vCPUs (AMD EPYC, Intel Xeon).", "optB88-vdW single point on a slab in our DFT code, with a search for lower electronic states, 2 runs (64 to 77 atoms): 22 to 108 s each on 16 vCPUs (AMD EPYC, Intel Xeon).", "RPBE single point on a slab in our DFT code, with a search for lower electronic states, 2 runs (64 to 77 atoms): 19 to 73 s each on 16 vCPUs (AMD EPYC, Intel Xeon).", "searches for saddles and their ends with a learned potential, and not DFT (77 atoms): 17 s on one shared H100.", "rev-vdW-DF2 relaxation of a held top in our DFT code, with the learned potential PET-MAD choosing the steps (77 atoms): 79 s on 16 vCPUs (Intel Xeon).", "rev-vdW-DF2 force constants of an adsorbate by finite differences in our DFT code, 3 runs (77 atoms): 225 to 556 s each on 16 vCPUs (AMD EPYC, Intel Xeon)."]}